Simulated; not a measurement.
{"formula": "Zr3Fe2Ga4", "space_group": "C2/m", "property": "magnetic ground state among collinear orders", "method": {"name": "r²SCAN", "program": "dft", "known_error": "On metals of V to Ni other than oxides and halides in our tests, it told rightly whether a magnet has a net moment or is an antiferromagnet in 82 of 96, made strong magnets' net moments 14% too large on average, and gave moments to 13 of 22 that have no magnetic order. Its competing phases and elements may have used any of our builds. Put on one zero, their energies agreed within 0.13 meV per atom in nine of ten, but about one magnetic run in fifty ended in another state."}, "notes": ["The moments are spins alone, and a site's is that within a sphere whose radius is about 0.4 of its atom's shortest bond.", "r²SCAN puts the magnetic metals Cr, Fe and Co too low in energy beside many of their compounds, so one that has been made can seem unstable, most of all where that element is among its competing phases.", "Plain r²SCAN's moments in the antiferromagnetic metals that we tested were about right where the measured ones are large, but 1 to 2 μB too high where those are about 2 μB or less. Plain r²SCAN also gives moments, small or large, to many metals that have no magnetic order."], "caution": "Some of these results are doubtful; see the notes after them.", "values": {"magnetic_order": "antiferromagnetic", "kind_of_order_is_decided_in_this_method": true, "net_moment_μB_per_formula_unit": 0.0, "site_moments_μB": {"Fe": [2.59, -2.59]}, "list_of_orders": [{"order": "the ground state's order (spins opposed in half of the Fe–Fe pairs at 3.34 Å, all at 4.87 Å, none at 4.97 Å and all at 6.15 Å)", "energy_meV_per_magnetic_atom": -25}, {"order": "spins opposed in half of the Fe–Fe pairs at 3.34 Å, all at 4.87 Å, all at 4.97 Å and none at 6.15 Å", "energy_meV_per_magnetic_atom": -6.3}, {"order": "parallel spins", "energy_meV_per_magnetic_atom": 0}, {"order": "spins opposed in none of the Fe–Fe pairs at 3.34 Å, all at 4.87 Å, none at 4.97 Å and none at 6.15 Å", "energy_meV_per_magnetic_atom": 13.7}, {"order": "spins opposed in all of the Fe–Fe pairs at 3.34 Å, all at 4.87 Å, all at 4.97 Å and all at 6.15 Å", "energy_meV_per_magnetic_atom": 99}]}, "structure": {"cell": {"a": 9.967, "b": 4.226, "c": 8.025, "beta": 115.14}, "sites": [["Zr", "2a", 0, 0, 0], ["Zr", "4i", 0.3462, 0, 0.3225], ["Fe", "4i", 0.3432, 0, 0.6736], ["Ga", "4i", 0.0739, 0, 0.3981], ["Ga", "4i", 0.2904, 0, 0.9429]], "relaxed_in": "r²SCAN", "starting_structure": "a calculated one from the Alexandria database"}, "ground_state": {"method": "r²SCAN", "program": "dft", "energy_above_hull_meV_per_atom": 83}, "notes_on_the_results": {"notes": ["By their coarse meshes of k-points, the list's energies can be several meV off.", "Spins are opposed in half of the Fe–Fe pairs at 3.36 Å and in all at 4.23 Å. The spins form alternating (111) layers, 3.2 Å apart.", "This is the lowest state found from 14 collinear starts. The list's distances and energies, per Fe, are from rougher runs with fewer k-points, on the structure relaxed from parallel spins. With the two compared states relaxed and with the full k-points, this state lies 28 meV per Fe below parallel spins. The list leaves out further states, from +26 up.", "By our own fit to the orders' energies, the couplings compete. So a non-collinear order, which this search leaves out, is likely to be lower.", "In its magnetic order, a distortion strains the crystal by up to 0.3% and shifts atoms by up to 0.01 Å, which is averaged out in the structure that is given."]}}